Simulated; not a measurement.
{"formula": "InPO4", "space_group": "Pnma", "property": "quasiparticle band gap", "method": {"name": "G₀W₀ from r²SCAN, without phonons or spin–orbit coupling, but for the values that name the coupling", "program": "dft", "known_error": "In our tests on 25 oxides such as SnO₂, CaO and LaAlO₃, G₀W₀ from r²SCAN missed 12 measured band gaps by 0.4 eV on average, either way, and lay 0.3 above 13 edges of absorption."}, "notes": ["For the gap with spin–orbit coupling, each band edge is moved as the coupling moves it in r²SCAN.", "Excitons absorb light below this gap: by some tens of meV in a covalent semiconductor, by up to several tenths of an eV in an oxide, and by 1 to 4 eV where molecular ions or separate groups, such as NO₂⁻ or VO₄³⁻, hold them.", "The DFT code gives the quasiparticle levels, and our own scripts extrapolate them in plane waves and k-points and interpolate them onto a denser mesh of k-points.", "Coordinates of k are in the reciprocal axes of the conventional cell.", "The remaining notes are on the crystal's structure and ground state.", "A real form can lie above another if it is made at high pressure or temperature. DFT can also misrank two forms, as r²SCAN puts rutile above anatase, and hcp Co above bcc."], "structure": {"cell": {"a": 8.926, "b": 6.923, "c": 4.829}, "sites": [["In", "4a", 0, 0, 0], ["P", "4c", 0.1774, 0.25, 0.4822], ["O", "4c", 0.1219, 0.25, 0.7877], ["O", "4c", 0.3527, 0.25, 0.4611], ["O", "8d", 0.1256, 0.0639, 0.3459]], "relaxed_in": "r²SCAN", "starting_structure": "a calculated one from the Materials Project"}, "values": {"band_gap_eV": 6.02, "gap_type": "indirect", "valence_top_at": "zone-boundary point k = (0.5, 0, 0.5)", "conduction_bottom_at": "Γ", "least_direct_gap_eV": 6.22, "least_direct_gap_at": "Γ", "numerical_error_eV": 0.08, "quasiparticle_weight_at_valence_top": 0.8, "quasiparticle_weight_at_conduction_bottom": 0.85, "gap_between_the_same_states_in_r²SCAN_eV": 3.74, "gap_between_the_same_states_with_bare_exchange_eV": 13.6, "band_gap_with_spin_orbit_eV": 6.03, "least_direct_gap_with_spin_orbit_eV": 6.22}, "measured": ["Measured on InPO4 (orthorhombic, Cmcm): band gap 4.5 eV.", "Measured on InPO4 (Cmcm): band gap 3.8 eV."], "ground_state": {"method": "r²SCAN", "program": "dft", "energy_above_hull_meV_per_atom": 6, "band_gap_eV": 3.74, "magnetic_order": "none"}, "notes_on_the_results": {"notes": ["On 24 k-points, with the screening and the empty bands cut off at 100 eV, G₀W₀'s gap is an unconverged 5.61 eV. Extrapolating the mesh, from 12 and 24 points, changes that by −0.03 eV. Extrapolating the basis, by runs with harder PAW files and cutoffs of up to 260 eV on a coarser mesh, and by a remainder that is fitted to higher cutoffs in small cells, changes it by +0.45 eV. The numerical error is about ±0.08 eV, mostly from the basis.", "Spin–orbit coupling changes r²SCAN's gap by under 0.02 eV.", "The remaining notes are on the crystal's structure and ground state.", "The crystal lies 6 meV per atom above another structure of this formula, a measured one (COD 2310636) in space group Cmcm."]}, "run_times": {"this_property": ["G₀W₀@r²SCAN quasiparticle energies with their ground state, 4 runs (24 atoms): from 22 s (2 k-points, 761 bands, 100 eV screening cutoff) to 56 s (2 k-points, 1,536 bands, 165 eV screening cutoff) on 4 vCPUs (AMD EPYC), summing to 2.7 min.", "G₀W₀@r²SCAN quasiparticle energies with their ground state, 2 runs (24 atoms): 29 s (24 k-points, 761 bands, 100 eV screening cutoff) and 53 s (2 k-points, 2,940 bands, 260 eV screening cutoff) on 16 vCPUs (AMD EPYC).", "r²SCAN single point with band energies, 2 runs (24 atoms, 36 k-points): 9 s (bands at 1 k-point) and 13 s (bands at 10 k-points) on 4 vCPUs (AMD EPYC).", "r²SCAN+SOC single point with band energies (24 atoms, 36 k-points, with a search for the band edges over many further k-points): 20 s on 16 vCPUs (AMD EPYC).", "Together these used 39 vCPU-minutes."]}}